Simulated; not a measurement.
{"material": "amorphous Ta₄₂Hf₃₀Sr₁₅Zr₁₃ oxide", "nominal_atomic_percent": {"Hf": 9.8, "O": 67.32, "Sr": 4.9, "Ta": 13.73, "Zr": 4.25}, "how_its_cells_were_made": "The learned potential PET-MAD-S 1.6 cooled 6 melts of about 102 atoms (starting temperature 4400 to 4500 K) at 96 to 99 K/ps, with its pressure corrected to DFT's, to 45% of their starting temperature, and then to 300 K in a few ps. VASP, in r²SCAN+rVV10 without spin, then relaxed each glass's atoms and volume at 0 K. Springs kept the hot anions from pairing. So fast a quench leaves more disorder than a real glass has, and the composition may really crystallise or unmix.", "cells": 6, "density": {"method": "The volume that VASP's r²SCAN+rVV10 gave after the learned potential's quench.", "known_error": "It was 4% from the measured density (root mean square) in 45 oxide glasses and dense films.", "g_per_cm3": 7.48}, "thermal_conductivity": {"method": "Calculated by the harmonic theory of Allen and Feldman, in r²SCAN+rVV10 without spin, by our plane-wave PAW DFT code. That relaxed each cell's atoms again at its volume, to 0.003 eV/Å, and found its force constants by perturbation theory, at 500 eV and Γ. They were interpolated to 4×4×4 wavevectors, with the long-ranged forces of the Born charges. A mode's diffusivity sums its couplings to the others by the heat flux, and we gave that sum's delta function a Gaussian's standard deviation of 1 to 1.1 meV, which is four spacings of the lower half of the modes. The modes have Bose–Einstein statistics, and the structure is frozen at every temperature. Anharmonicity, the long free paths of sound waves, any electrons' heat and a film's interfaces are left out.", "known_error": "It usually reads low, and it failed its check on films. For about 55 bulk oxide glasses at room temperature, it gave a median 0.8 of the measured value, and 0.65 to 1.1 for eight in ten. About a quarter of those were measured as diffusivities, which we multiplied by our own heat capacities. For 19 oxide and nitride films the median was 0.8 too, but that range was 0.5 to 1.6, and it predicted the changes between one laboratory's films no better than assuming none. In–Zn and In–Ga–Zn oxides read 0.45 to 0.75, and no oxide of Hf or Zr could be checked. Other temperatures are nearly unchecked, and the cold values can be much lower still, as Si₃N₄'s was at 100 K.", "numerical_tests": "In tests on three to fourteen oxide cells each, other k-points, a higher cutoff or HSE06 moved the value at 300 K by under 2%. Twice the atoms moved Al₂O₃'s by 2%, and SiO₂'s by −1 ± 8%. VASP's force constants, with our own sum, agreed within 3% in two cells.", "cautions": ["Some of these results are doubtful; see the notes after them."], "at_300_k_w_per_m_k": 0.71, "its_standard_error_over_the_cells": 0.02, "by_cell_at_300_k_w_per_m_k": {"1": 0.692, "2": 0.771, "3": 0.672, "4": 0.722, "5": 0.729, "6": 0.67}, "thermal_diffusivity_at_300_k_mm2_per_s": 0.308, "by_temperature_w_per_m_k": {"100 K": 0.368, "150 K": 0.494, "200 K": 0.589, "250 K": 0.659, "300 K": 0.71, "400 K": 0.774, "500 K": 0.811, "600 K": 0.833}, "notes_on_the_results": {"cautions": ["In cell 2, some interpolated modes away from Γ are imaginary, and are left out."]}}, "minimum_thermal_conductivity": {"method": "Cahill and Pohl's formula, for comparison, with the speeds of sound from Voigt's averages of VASP's r²SCAN+rVV10 elastic constants. For those a learned potential proposed how the ions follow a strain.", "known_error": "For about 75 oxides and nitrides, the value at 300 K was a median 1.0 times the measured one, and 0.7 to 1.6 for eight in ten. Such cells' Young's moduli average about a fifth under the measured ones, so the speeds are probably a tenth low.", "longitudinal_and_transverse_speeds_km_per_s": [4.32, 2.34], "at_300_k_w_per_m_k": 0.81, "at_high_temperature_w_per_m_k": 0.88}, "thermodynamics": {"method": "Our harmonic sums over the same r²SCAN+rVV10 modes of our DFT code, at constant volume.", "known_error": "They weren't checked against measurements. They leave out anharmonicity, expansion, the glass transition and the configurational entropy.", "heat_capacity_j_per_g_k": {"100 K": 0.136, "150 K": 0.198, "200 K": 0.245, "250 K": 0.281, "300 K": 0.308, "400 K": 0.342, "500 K": 0.362, "600 K": 0.374}, "vibrational_entropy_at_300_k_j_per_k_and_mole_of_atoms": 21.0, "zero_point_energy_mev_per_atom": 67.9}, "vibrations": {"method": "Our sums over the same harmonic r²SCAN+rVV10 modes and Allen–Feldman diffusivities of our DFT code, with the cells pooled. A participation ratio is 1 where all atoms share a mode's energy equally.", "known_error": "They weren't checked against measurements. In four cells of various glasses, VASP's wavenumbers agreed within about 5 cm⁻¹ (root mean square). So small a cell describes the lowest band poorly, and overstates a localised mode's participation ratio.", "columns": ["per cent of the modes", "their mean diffusivity in mm²/s", "per cent of the conductivity at 300 K", "their mean participation ratio at Γ", "per cent of the infrared intensity at Γ, by the Born charges of every cell"], "by_wavenumber_per_cm": {"0 to 50": [2.4, 0.713, 7.5, 0.22, 0.2], "50 to 100": [9.2, 0.434, 16.9, 0.24, 0.8], "100 to 150": [10.3, 0.353, 15.1, 0.28, 1.9], "150 to 200": [9.0, 0.286, 10.5, 0.35, 3.3], "200 to 250": [8.4, 0.246, 8.0, 0.36, 5.2], "250 to 300": [7.2, 0.256, 6.9, 0.33, 7.7], "300 to 350": [6.4, 0.267, 6.0, 0.34, 10.4], "350 to 400": [6.5, 0.266, 5.7, 0.31, 13.2], "400 to 450": [6.6, 0.262, 5.3, 0.31, 9.6], "450 to 500": [6.0, 0.26, 4.4, 0.26, 8.9], "500 to 550": [5.2, 0.255, 3.4, 0.24, 6.8], "550 to 600": [4.4, 0.257, 2.7, 0.23, 8.1], "600 to 650": [4.3, 0.267, 2.5, 0.21, 7.3], "650 to 700": [3.6, 0.267, 1.8, 0.2, 5.6], "700 to 750": [2.7, 0.278, 1.3, 0.24, 4.2], "750 to 800": [2.3, 0.289, 1.0, 0.18, 2.0], "800 to 850": [2.2, 0.192, 0.6, 0.15, 1.8], "850 to 900": [1.9, 0.103, 0.2, 0.09, 1.9], "900 to 950": [1.1, 0.071, 0.1, 0.04, 1.1], "950 to 1000": [0.2, 0.055, 0.0, 0.04, 0.1]}}, "dielectric_response": {"method": "Perturbation theory in r²SCAN+rVV10 by our DFT code, on a shifted 2×2×2 mesh, with the ions' part from the harmonic modes at Γ. One soft mode can dominate that part in a cell, so these are medians over every cell.", "known_error": "These weren't themselves checked against measurements. In 356 oxide cells both constants were a median 2% above those of a method in VASP, whose static constant erred by about 25% against measured oxides. That one was 1.6 to 1.8 times too high for five of nine films with much La or Zr, and only 0.4 to 0.6 of the four highest measured constants, those of Nb₂O₅, SrTa₂O₆, LaLuO₃ and a bismuth borate.", "electronic_dielectric_constant": 4.13, "static_dielectric_constant": 18.4, "mean_born_charges_e": {"Hf": 4.96, "O": -2.4, "Sr": 2.72, "Ta": 5.67, "Zr": 5.13}}, "run_times": ["r²SCAN+rVV10 relaxation, perturbation theory with a field and Allen–Feldman sums in our DFT code, 6 runs (101 to 104 atoms): 614 to 785 s each on 16 vCPUs (AMD EPYC)."]}